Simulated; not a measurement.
{"formula": "Nb2AsS10", "space_group": "P2_12_12", "property": "relaxed structure and formation energy", "method": {"name": "r²SCAN+rVV10", "program": "dft", "known_error": "On layered crystals in our tests, it missed measured formation enthalpies by 0.08 eV per atom and volumes by 1.9% on average. Its competing phases and elements may have used any of our builds. Put on one zero, their energies agreed within 0.13 meV per atom in nine of ten, but about one magnetic run in fifty ended in another state."}, "notes": ["A learned potential took the relaxation's first steps, and DFT finished it. No distortion of lower symmetry was looked for, except any that an order of spins or orbitals brings, so the crystal may be unstable against one.", "The hull is built from a list of measured and predicted phases of these elements, in the same method. Most of those were relaxed by a learned potential and then loosely by DFT, which in a few left the potential's cell as it was.", "In our tests the cohesive energies of 22 transition metals missed by 0.4 eV per atom on average, and a compound carries its elements' errors in proportion.", "A label such as Nb1 counts that element's sites, in the structure's order.", "The formation energy is relative to bcc Nb, grey As and orthorhombic S₈.", "Our list of phases has no other structure of this formula, so none was compared.", "The gap in r²SCAN+rVV10 is typically 20 to 30% too narrow, by our tests."], "values": {"formation_energy_eV_per_atom": -0.595, "energy_above_hull_meV_per_atom": 37, "cohesive_energy_eV_per_atom": 4.24, "band_gap_eV": 1.13, "gap_is_direct": false, "least_direct_gap_eV": 1.2, "density_g_per_cm3": 2.91, "volume_Å3_per_atom": 25.48, "magnetic_order": "none", "dimensions_of_bonding": 2, "is_polar": false, "nearest_neighbours_Å": {"S–S": 2.03, "As–S": 2.14, "Nb–S": 2.48}, "neighbours": {"Nb1 and Nb2": "8 S at 2.48 to 2.67 Å and 1 Nb at 2.87 Å", "As": "4 S (2 at 2.14, 1 at 2.18 and 1 at 2.27 Å) [AsS₄ tetrahedron, angles 103 to 116°]", "S1": "1 As at 2.18 Å and 2 Nb at 2.66 and 2.67 Å", "S2, S3, S6, S7, S9 and S10": "1 S at 2.03 to 2.04 Å and 2 Nb at 2.48 to 2.60 Å", "S4": "1 S at 2.03 Å and 1 As at 2.27 Å (S–S–As 104°)", "S5 and S8": "1 As at 2.14 Å and 1 Nb at 2.61 to 2.62 Å (As–S–Nb 88°)"}, "lowest_mixture_of_other_formulas": [{"formula": "NbS3", "space_group": "P2_1/m", "share_of_atoms": 0.615, "formation_energy_eV_per_atom": -0.973, "structure_is_from": "the Materials Project"}, {"formula": "As2S3", "space_group": "P2_1/c", "share_of_atoms": 0.192, "formation_energy_eV_per_atom": -0.172, "structure_is_from": "the Materials Project"}, {"formula": "S", "share_of_atoms": 0.192}], "energy_above_that_mixture_meV_per_atom": 37}, "structure": {"cell": {"a": 13.065, "b": 14.079, "c": 7.203}, "sites": [["Nb", "4c", 0.0834, 0.2458, 0.434], ["Nb", "4c", 0.2092, 0.7484, 0.4346], ["As", "4c", 0.0598, 0.6549, 0.1092], ["S", "4c", 0.0604, 0.6205, 0.4045], ["S", "4c", 0.0655, 0.874, 0.3892], ["S", "4c", 0.0639, 0.8114, 0.6451], ["S", "4c", 0.0716, 0.5283, 0.9149], ["S", "4c", 0.0777, 0.2647, 0.0735], ["S", "4c", 0.1516, 0.3566, 0.6719], ["S", "4c", 0.1713, 0.11, 0.5917], ["S", "4c", 0.2001, 0.7311, 0.0725], ["S", "4c", 0.2013, 0.3842, 0.41], ["S", "4c", 0.222, 0.1346, 0.3292]], "relaxed_in": "r²SCAN+rVV10", "before_relaxation": {"source": "a guess, made by putting other elements into another crystal's structure, and relaxing or resizing it with learned potentials", "space_group": "P2_12_12", "cell": {"a": 13.103, "b": 14.533, "c": 7.587}, "sites": [["Nb", "4c", 0.0833, 0.2482, 0.4394], ["Nb", "4c", 0.2091, 0.7486, 0.4308], ["As", "4c", 0.0577, 0.654, 0.1281], ["S", "4c", 0.0615, 0.6234, 0.4108], ["S", "4c", 0.0637, 0.8684, 0.3868], ["S", "4c", 0.0654, 0.8116, 0.6331], ["S", "4c", 0.0693, 0.5296, 0.9365], ["S", "4c", 0.0819, 0.2701, 0.0993], ["S", "4c", 0.1484, 0.3494, 0.6811], ["S", "4c", 0.1716, 0.1137, 0.5794], ["S", "4c", 0.1984, 0.7272, 0.0895], ["S", "4c", 0.2001, 0.384, 0.4376], ["S", "4c", 0.2242, 0.1436, 0.3341]]}}, "notes_on_the_results": {"notes": ["Through its 8 S, each Nb shares faces with 2 Nb, and an edge with 1 As. Through its 4 S, As shares edges with 2 Nb.", "The strongest bonds, judged by their lengths, form layers, and the shortest contact between those is S–S at 3.12 Å.", "The relaxed crystal is itself among the listed phases, one built by analogy with a form of Nb₂PS₁₀.", "No moments survive from a start with parallel spins.", "The band gap is indirect, from a point near k = (0.44, 0, 0) to Γ. At their nearest, the two edges' k-points lie 0.21 Å⁻¹ apart. The least direct gap lies at Γ. Here k is in the reciprocal axes of the conventional cell."]}, "run_times": {"relaxation_and_ground_state": ["The learned potential PET-MAD, first guess at the structure, which DFT may not use (52 atoms): 11 s on 4 vCPUs (Intel Xeon).", "r²SCAN+rVV10 single point (52 atoms, 12 k-points, spin-polarised): 42 s on 16 vCPUs (AMD EPYC).", "r²SCAN+rVV10 relaxation, 2 runs (52 atoms): 29 s (45 k-points, 2 steps) and 56 s (12 k-points, 10 steps) on 16 vCPUs (AMD EPYC).", "r²SCAN+rVV10 single point with band energies, 4 runs (52 atoms, 8 k-points): from 19 s (bands at 8 k-points) to 57 s (bands at 53 k-points) on 16 vCPUs (AMD EPYC), summing to 2.4 min.", "Together these used 72 vCPU-minutes."]}}